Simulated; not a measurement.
{"formula": "Ni7GaSb2As2", "space_group": "I4/mmm", "property": "relaxed structure and formation energy", "method": {"name": "r²SCAN", "program": "dft", "known_error": "On compounds other than oxides and halides in our tests, it missed measured formation enthalpies by 0.06 eV per atom and volumes by 1.6% on average. Its competing phases and elements may have used any of our builds. Put on one zero, their energies agreed within 0.13 meV per atom in nine of ten, but about one magnetic run in fifty ended in another state."}, "notes": ["A learned potential took the relaxation's first steps, and DFT finished it. No distortion of lower symmetry was looked for, except any that an order of spins or orbitals brings, so the crystal may be unstable against one.", "The values with spin–orbit coupling rest on a further run, with no atom moved. All the others leave it out.", "The hull is built from a list of measured and predicted phases of these elements, in the same method. Most of those were relaxed by a learned potential and then loosely by DFT, which in a few left the potential's cell as it was.", "In our tests the cohesive energies of 22 transition metals missed by 0.4 eV per atom on average, and a compound carries its elements' errors in proportion.", "The states at the Fermi level are averaged over about 0.1 eV.", "A label such as Ni1 counts that element's sites, in the structure's order.", "Our list of phases has no other structure of this formula, so none was compared."], "structure": {"cell": {"a": 3.594, "c": 28.138}, "sites": [["Ni", "2a", 0, 0, 0], ["Ni", "4e", 0, 0, 0.1954], ["Ni", "8g", 0, 0.5, 0.0621], ["Ga", "2b", 0, 0, 0.5], ["Sb", "4e", 0, 0, 0.288], ["As", "4e", 0, 0, 0.113]], "relaxed_in": "r²SCAN", "before_relaxation": {"source": "a calculated one from the Alexandria database", "space_group": "I4/mmm", "cell": {"a": 3.624, "c": 28.527}, "sites": [["Ni", "2a", 0, 0, 0], ["Ni", "4e", 0, 0, 0.1957], ["Ni", "8g", 0, 0.5, 0.0628], ["Ga", "2b", 0, 0, 0.5], ["Sb", "4e", 0, 0, 0.2879], ["As", "4e", 0, 0, 0.1138]]}}, "values": {"formation_energy_eV_per_atom": -0.237, "energy_above_hull_meV_per_atom": 61, "cohesive_energy_eV_per_atom": 4.09, "band_gap_eV": 0.0, "states_at_fermi_level_per_eV_per_atom": 0.34, "unenhanced_sommerfeld_coefficient_mJ_per_K2_per_mol_of_atoms": 0.79, "density_g_per_cm3": 7.98, "volume_Å3_per_atom": 15.15, "magnetic_order": "none", "formation_energy_with_spin_orbit_eV_per_atom": -0.235, "band_gap_with_spin_orbit_eV": 0.0, "states_at_fermi_level_with_spin_orbit_per_eV_per_atom": 0.34, "dimensions_of_bonding": 3, "is_polar": false, "nearest_neighbours_Å": {"Ni–As": 2.3, "Ni–Ga": 2.51, "Ni–Ni": 2.51, "Ni–Sb": 2.58}, "neighbours": {"Ni1": "8 Ni at 2.51 Å and 4 Ga at 2.54 Å [cuboctahedron]", "Ni2": "1 As at 2.32 Å and 5 Sb (4 at 2.58 and 1 at 2.60 Å)", "Ni3": "2 As at 2.30 Å, 6 Ni (2 at 2.51 and 4 at 2.54 Å) and 2 Ga at 2.51 Å", "Ga": "12 Ni (8 at 2.51 and 4 at 2.54 Å) [cuboctahedron]", "Sb": "5 Ni (4 at 2.58 and 1 at 2.60 Å) [square pyramid]", "As": "5 Ni (4 at 2.30 and 1 at 2.32 Å)"}, "shortest_distances_of_other_pairs_Å": {"Sb–Sb": 3.32, "Ga–Ga": 3.59}, "lowest_mixture_of_other_formulas": [{"formula": "Ni11As8", "space_group": "P4_12_12", "share_of_atoms": 0.365, "formation_energy_eV_per_atom": -0.309, "structure_is_from": "the Materials Project"}, {"formula": "Ni3GaSb", "space_group": "P-6m2", "share_of_atoms": 0.353, "formation_energy_eV_per_atom": -0.312, "structure_is_from": "our own calculations"}, {"formula": "NiSb", "space_group": "P6_3/mmc", "share_of_atoms": 0.192, "formation_energy_eV_per_atom": -0.255, "structure_is_from": "the Materials Project"}, {"formula": "Ni5GaAs", "space_group": "P4/mmm", "share_of_atoms": 0.09, "formation_energy_eV_per_atom": -0.284, "structure_is_by_analogy": true}], "energy_above_that_mixture_meV_per_atom": 61}, "notes_on_the_results": {"notes": ["The formation energy is relative to ferromagnetic fcc Ni, α-Ga, rhombohedral Sb and black As (not its usual form).", "No lower state came from starting with parallel spins."]}, "run_times": {"relaxation_and_ground_state": ["The learned potential PET-OMat, first guess at the structure, which DFT may not use (12 atoms): 9 s on 4 vCPUs (AMD EPYC).", "r²SCAN single point, 5 runs (12 atoms): from 10 s (49 k-points, spin-polarised) to 25 s (484 k-points) on 4 vCPUs (Intel Xeon), summing to 93 s.", "r²SCAN relaxation, 2 runs (12 atoms): 6 s (256 k-points, 5 steps) and 16 s (484 k-points, 3 steps) on 16 vCPUs.", "r²SCAN single point with band energies (12 atoms, 256 k-points, bands at 151 k-points): 11 s on 16 vCPUs (AMD EPYC).", "r²SCAN single point with density of states (12 atoms, 121 k-points, 968-point k-mesh for the density of states): 25 s on 4 vCPUs (Intel Xeon).", "r²SCAN+SOC single point with density of states (12 atoms, 121 k-points, 968-point k-mesh for the density of states): 43 s on 16 vCPUs (Intel Xeon).", "Together these used 29 vCPU-minutes."]}}